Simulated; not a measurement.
{"formula": "Ba12Pt5P", "space_group": "C2/m", "property": "relaxed structure and formation energy", "method": {"name": "r²SCAN+rVV10", "program": "our DFT code", "known_error": "On layered crystals in our tests, it missed measured formation enthalpies by 0.08 eV per atom and volumes by 1.9% on average. Its competing phases and elements may have used any of our builds. Put on one zero, their energies agreed within 0.13 meV per atom in nine of ten, but about one magnetic run in fifty ended in another state."}, "notes": ["The values with spin–orbit coupling rest on a further run, with no atom moved. All the others leave it out. In our tests on six compounds, our DFT code and VASP differed by 0.01 eV per atom on average in the coupling's effect on the formation energy.", "The hull is built from a list of measured and predicted phases of these elements, in the same method. Most of those were relaxed by a learned potential and then loosely by DFT, which in a few left the potential's cell as it was.", "In our tests the cohesive energies of 22 transition metals missed by 0.4 eV per atom on average, and a compound carries its elements' errors in proportion.", "The states at the Fermi level are averaged over about 0.1 eV.", "A label such as Ba1 counts that element's sites, in the structure's order.", "The formation energy is relative to bcc Ba, fcc Pt and black P (measured enthalpies usually start from red P or else from white P, which lies higher).", "Our list of phases has no other structure of this formula, so none was compared."], "values": {"formation_energy_eV_per_atom": -0.703, "energy_above_hull_meV_per_atom": 33, "cohesive_energy_eV_per_atom": 4.08, "band_gap_eV": 0.0, "states_at_fermi_level_per_eV_per_atom": 0.64, "unenhanced_sommerfeld_coefficient_mJ_per_K2_per_mol_of_atoms": 1.51, "density_g_per_cm3": 5.39, "volume_Å3_per_atom": 45.44, "magnetic_order": "none", "formation_energy_with_spin_orbit_eV_per_atom": -0.661, "band_gap_with_spin_orbit_eV": 0.0, "states_at_fermi_level_with_spin_orbit_per_eV_per_atom": 0.65, "dimensions_of_bonding": 2, "is_polar": false, "nearest_neighbours_Å": {"Ba–Pt": 3.11, "Ba–P": 3.14}, "neighbours": {"Ba1 and Ba4": "2 Pt at 3.13 Å and 1 P at 3.14 Å", "Ba2 and Ba3": "3 Pt at 3.11 to 3.13 Å", "Pt1, Pt2 and Pt3": "6 Ba at 3.11 to 3.13 Å [octahedron, angles 85 to 94°]", "P": "6 Ba at 3.14 Å [PBa₆ octahedron, angles 86 to 94°]"}, "lowest_mixture_of_other_formulas": [{"formula": "Ba2Pt", "space_group": "R-3m", "share_of_atoms": 0.778, "formation_energy_eV_per_atom": -0.668, "structure_is_from": "Alexandria"}, {"formula": "Ba5P3", "space_group": "P6_3/mcm", "share_of_atoms": 0.148, "formation_energy_eV_per_atom": -1.191, "structure_is_by_analogy": true}, {"formula": "Ba3Pt", "space_group": "R-3", "share_of_atoms": 0.074, "formation_energy_eV_per_atom": -0.534, "structure_is_from": "our own calculations"}], "energy_above_that_mixture_meV_per_atom": 33}, "structure": {"cell": {"a": 7.909, "b": 13.701, "c": 15.316, "beta": 99.69}, "sites": [["Ba", "4i", 0.2026, 0, 0.612], ["Ba", "4i", 0.369, 0, 0.1098], ["Ba", "8j", 0.1303, 0.1668, 0.8888], ["Ba", "8j", 0.2033, 0.3331, 0.6121], ["Pt", "2a", 0, 0, 0], ["Pt", "4g", 0, 0.3326, 0], ["Pt", "4h", 0, 0.1668, 0.5], ["P", "2d", 0, 0.5, 0.5]], "relaxed_in": "r²SCAN+rVV10", "before_relaxation": {"source": "a calculated one from the Alexandria database", "space_group": "C2/m", "cell": {"a": 7.974, "b": 14.09, "c": 15.203, "beta": 90.05}, "sites": [["Ba", "4i", 0.1661, 0, 0.6118], ["Ba", "4i", 0.3352, 0, 0.1098], ["Ba", "8j", 0.1643, 0.1668, 0.8889], ["Ba", "8j", 0.1639, 0.334, 0.6111], ["Pt", "2a", 0, 0, 0], ["Pt", "4g", 0, 0.3327, 0], ["Pt", "4h", 0, 0.1666, 0.5], ["P", "2d", 0, 0.5, 0.5]]}}, "notes_on_the_results": {"notes": ["DFT reaches this structure both by itself and after a learned potential has taken the relaxation's first steps. No distortion of lower symmetry was looked for, except any that an order of spins or orbitals brings, so the crystal may be unstable against one.", "The strongest bonds, judged by their lengths, form layers, and the shortest contact between those is Ba–Ba at 4.93 Å.", "No moments survive from a start with parallel spins."]}, "run_times": {"relaxation_and_ground_state": ["The learned potential PET-MAD, first guess at the structure, which DFT may not use (18 atoms): 14 s on 4 vCPUs (AMD EPYC).", "Our DFT code, r²SCAN+rVV10 single point, 4 runs (18 atoms): from 10 s (50 k-points, light settings) to 42 s (50 k-points, spin-polarised, light settings) on 16 vCPUs (AMD EPYC), summing to 1.9 min.", "Our DFT code, r²SCAN+rVV10 relaxation, 5 runs (18 atoms): from 14 s (24 k-points, 2 steps) to 29 s (120 k-points, 2 steps) on 16 vCPUs (AMD EPYC), summing to 1.8 min.", "Our DFT code, r²SCAN+rVV10 single point with band energies (18 atoms, 60 k-points, bands at 119 k-points): 53 s on 16 vCPUs (AMD EPYC).", "Our DFT code, r²SCAN+rVV10 single point with density of states (18 atoms, 30 k-points, 240-point k-mesh for the density of states): 28 s on 16 vCPUs (AMD EPYC).", "Our DFT code, r²SCAN+rVV10+SOC single point with density of states (18 atoms, 30 k-points, 240-point k-mesh for the density of states): 86 s on 16 vCPUs (AMD EPYC).", "Together these used 1.7 vCPU-hours."]}}